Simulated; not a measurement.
{"material": "P-62m Pd₂Ge(10-11) on Fd-3m TiW(110) [bcc (110)]", "family": "joints between two conductors", "design": {"substrate": "TiW", "film": "Pd2Ge", "fit": 1}, "method": "One abrupt interface between two stoichiometric slabs in vacuum, at 0 K, with the film strained to the substrate. Indices are on the axes of each space group's standard setting. Each crystal was relaxed beforehand in r²SCAN+rVV10 in VASP. The learned potential PET-MAD ranked its faces and endings, and with D3 chose the arrangement, and but for magnetic metals and some other magnets set the film's thinning and inner displacements and each slab's far face, which DFT holds as they are. r²SCAN+rVV10 in our DFT code (PAW, 480 eV, dipole correction) relaxed up to 6 Å on each side of the interface, and the same atoms of each slab alone, for up to three pairs of endings. The values are those of the pair with the highest work of separation less the cost of its two cuts, which is the potential's less what the bare slabs gain in DFT.", "check_against_measurements": {"summary": "The works were compared with published values for 30 pairs. The 6 pairs of solid elements, whose values rest on estimated surface energies, were 0.27 J/m² off (root mean square), but the 24 of a metal on a carbide, nitride or boride, mostly measured as liquid drops and then raised by 28% (the median by which the solid metals' calculated surface energies exceed their liquids' measured surface tensions), were 1.3 J/m² too high on average, and their differences hardly beat predicting none (1.15 against 1.26 J/m²). The work functions of 41 faces, nearly all of elements, were 0.31 eV off, and 0.11 eV too low on average. Works between other compounds, and the distance, are unchecked. About a fifth of the library was added after this comparison: most of its magnets, ordered alloys and semimetals, every crystal of over 24 atoms, and those with Pr, Nd or a noble gas.", "properties": {"work of separation": {"bar": "missed, with an error in a change of 1.18 J/m², against a bar of 0.45 and 1.44 for predicting no change", "least_change_taken_as_resolved": "1.45 J/m²"}, "contact potential": {"bar": "missed, with an error in a change of 0.41 eV, against a bar of 0.30 and 0.82 for predicting no change", "least_change_taken_as_resolved": "0.45 eV"}}}, "warnings": ["TiW is a small ordered cell, which stands for a crystal whose mixed atoms are usually disordered.", "Nothing tests how far the two crystals would react in time, or whether this interface could be grown. Other faces, endings or oxygen contents can give very different values."], "caution": "Some of these results are doubtful; see the notes after them.", "substrate": {"formula": "TiW", "space_group": "Fd-3m", "lattice_lengths_A": [6.341, 6.341, 6.341], "face": "(110)", "cells_in_the_ending": 1, "outer_planes_before_relaxing": "Ti₂W₂, Ti₂W₂ at 2.2 Å", "on_the_relaxed_bare_face": "each element's outermost atom lies at a depth of 0.0 Å for Ti and 0.2 Å for W", "bare_work_function_eV": 4.61}, "film": {"formula": "Pd2Ge", "space_group": "P-62m", "lattice_lengths_A": [6.668, 6.668, 3.485], "face": "(10-11)", "cells_in_the_ending": 1, "outer_planes_before_relaxing": "Pd, Pd at 0.3 Å, PdGe at 0.9 Å, PdGe at 1.5 Å", "on_the_relaxed_bare_face": "each element's outermost atom lies at a depth of 0.0 Å for Pd and 0.9 Å for Ge", "note": "The lattice lengths are the unstrained crystal's, and the bare levels the strained film's.", "bare_work_function_eV": 4.53}, "fit": "2 cells of Pd₂Ge(10-11) on 3 of TiW(110), with [1-210] along [001], in 85.3 Å² and 144 atoms; the film is strained by −0.3% and −4.9% in the plane and +4.2% along its normal", "values": {"work_of_separation_J_per_m2": 3.61, "shortest_distance_across_A": 2.56, "contact_potential_eV": -0.08}, "standard_errors": {"work_of_separation_J_per_m2": 0.03, "contact_potential_eV": 0.02, "shortest_distance_across_A": 0.01}, "definitions": {"work_of_separation_J_per_m2": "The energy to part the interface into two relaxed slabs, with the film still strained.", "shortest_distance_across_A": "The shortest distance between an atom of the substrate and one of the film.", "contact_potential_eV": "The film's work function less the substrate's, on the bare faces that join.", "standard_errors": "Rough allowances for tied endings, a field in a slab, charge in r²SCAN's bands or a semimetal's gap on the k-mesh. They aren't statistical, and leave out the method's own error."}, "search": ["the learned potential PET-MAD, with D3's dispersion, relaxed 30 placings of 3 pairs of endings, and has a work of separation of 3.87 J/m² for this one", "TiW ends, before relaxing and in one cell of its face, in Ti₂W₂, Ti₂W₂ at 2.2 Å", "Pd₂Ge ends, before relaxing and in one cell of its face, in Pd, Pd at 0.3 Å, PdGe at 0.9 Å, PdGe at 1.5 Å", "TiW's indices are on its ordered cell's axes, and its (110) is the (110) face of its parent bcc"], "other_endings": ["in the same DFT with Pd₂Ge ending in Pd, PdGe at 0.6 Å, PdGe at 1.2 Å, PdGe at 1.8 Å, which ranks 0.06 J/m² behind: contact potential −0.05 eV and work of separation 3.55 J/m², with a bare work function of 4.56 eV for Pd₂Ge and Pd–Ti nearest across (its joined cell's furthest atom, of Pd, moved 1.56 Å; less sure, for a rearranged joined cell)", "in the same DFT with Pd₂Ge ending in PdGe, PdGe at 0.7 Å, PdGe at 1.3 Å, Pd at 1.9 Å, which ranks 0.11 J/m² behind: contact potential −0.04 eV and work of separation 3.52 J/m², with a bare work function of 4.57 eV for Pd₂Ge and Ge–W nearest across (its joined cell's furthest atom, of Ge, moved 1.11 Å)", "another pair of endings ties with the first, in this ranking or in the potential's alone, so its values could have come first"], "bonding": "shortest distance across 2.56 Å (Pd–W, the film's atom first); contacts within 1.17 times their covalent radii and 0.7 Å of both atoms' shortest: Pd–W 11.7 per nm² at 2.56–3.20 Å, Pd–Ti 18.8 per nm² at 2.57–3.31 Å, Ge–W 7.0 per nm² at 2.58–2.97 Å, Ge–Ti 5.9 per nm² at 2.83–3.26 Å", "structure": {"cell_A": [[0.0, 6.341, 0.0], [-13.452, 0.0, 0.0], [0.0, 0.0, 38.4]], "symbols": "Ti Ti W W Ti Ti W W Ti Ti W W Ti Ti W W Ti Ti W W Ti Ti W W Ti Ti W W Ti Ti W W Ti Ti W W Ti Ti W W Ti Ti W W Ti Ti W W Ti Ti W W Ti Ti W W Ti Ti W W Ti Ti W W Ti Ti W W Ti Ti W W Pd Pd Ge Pd Ge Ge Pd Pd Pd Pd Pd Ge Pd Ge Ge Pd Pd Pd Pd Pd Ge Pd Ge Ge Pd Pd Pd Pd Pd Ge Pd Ge Ge Pd Pd Pd Pd Pd Ge Pd Ge Ge Pd Pd Pd Pd Pd Ge Pd Ge Ge Pd Pd Pd Pd Pd Ge Pd Ge Ge Pd Pd Pd Pd Pd Ge Pd Ge Ge Pd Pd Pd", "substrate_atoms": 72, "positions_from_the_learned_potential_A": [[-8.97, 4.78, 6.9], [-6.72, 3.15, 6.89], [-6.72, 0.0, 7.07], [-8.97, 1.57, 7.08], [-6.73, 1.59, 9.18], [-8.97, 6.34, 9.18], [-8.97, 3.18, 9.14], [-6.73, 4.75, 9.14], [-8.97, 4.76, 11.4], [-6.73, 3.17, 11.4], [-6.73, 0.0, 11.4], [-8.97, 1.59, 11.4], [-6.72, 1.59, 13.66], [-8.95, 0.01, 13.64], [-8.95, 3.18, 13.63], [-6.71, 4.76, 13.65], [-8.94, 4.8, 15.86], [-6.72, 3.16, 15.92], [-6.71, 0.03, 15.95], [-8.95, 1.59, 15.89], [-6.71, 1.6, 18.31], [-8.94, 0.02, 18.2], [-8.97, 3.24, 17.97], [-6.74, 4.78, 18.07], [-4.48, 4.78, 6.9], [-2.24, 3.15, 6.89], [-2.24, 0.0, 7.07], [-4.48, 1.57, 7.08], [-2.24, 1.59, 9.18], [-4.48, 6.34, 9.18], [-4.49, 3.18, 9.14], [-2.24, 4.75, 9.14], [-4.48, 4.76, 11.4], [-2.24, 3.17, 11.4], [-2.24, 0.0, 11.4], [-4.48, 1.59, 11.4], [-2.25, 1.58, 13.64], [-4.48, 0.0, 13.65], [-4.49, 3.17, 13.64], [-2.25, 4.75, 13.63], [-4.5, 4.77, 15.89], [-2.25, 3.13, 15.86], [-2.25, 6.33, 15.92], [-4.49, 1.58, 15.93], [-2.21, 1.63, 18.22], [-4.4, 0.01, 18.21], [-4.51, 3.19, 18.05], [-2.24, 4.65, 17.99], [-13.45, 4.78, 6.9], [-11.21, 3.15, 6.89], [-11.21, 0.0, 7.07], [-0.0, 1.57, 7.08], [-11.21, 1.59, 9.18], [-0.0, 6.34, 9.18], [-0.0, 3.18, 9.14], [-11.21, 4.75, 9.14], [0.0, 4.76, 11.4], [-11.21, 3.17, 11.4], [-11.21, 0.0, 11.4], [0.0, 1.59, 11.4], [-11.2, 1.59, 13.63], [-0.01, 0.0, 13.62], [-0.01, 3.17, 13.61], [-11.2, 4.76, 13.61], [-0.0, 4.77, 15.82], [-11.2, 3.17, 15.85], [-11.2, 0.03, 15.84], [-13.45, 1.55, 15.85], [-11.22, 1.51, 18.17], [-0.02, 6.26, 18.13], [-13.42, 3.16, 17.93], [-11.19, 4.88, 17.91], [-7.63, 2.75, 31.51], [-10.15, 3.91, 31.13], [-9.81, 1.54, 31.04], [-12.24, 2.14, 30.44], [-12.36, 4.71, 30.73], [-8.11, 4.66, 30.05], [-7.79, 0.64, 29.78], [-10.45, 6.11, 29.45], [-6.49, 3.15, 28.97], [-9.32, 2.78, 28.65], [-11.92, 3.9, 28.27], [-11.61, 1.51, 27.94], [-7.42, 5.32, 27.44], [-7.42, 1.49, 27.43], [-10.01, 4.66, 26.98], [-9.66, 0.68, 26.72], [-12.25, 5.96, 26.21], [-8.42, 3.18, 25.91], [-11.27, 2.78, 25.58], [-7.17, 0.63, 25.09], [-6.68, 4.6, 24.93], [-9.49, 5.28, 24.51], [-9.37, 1.5, 24.26], [-11.87, 4.66, 23.79], [-11.59, 0.75, 23.67], [-7.46, 2.74, 23.26], [-10.15, 3.29, 22.59], [-7.02, 5.39, 22.64], [-9.54, 6.07, 21.88], [-8.82, 4.47, 20.27], [-12.36, 5.56, 21.43], [-11.3, 1.39, 21.32], [-7.25, 1.17, 21.47], [-6.55, 3.37, 20.5], [-9.14, 1.86, 20.17], [-11.38, 3.47, 20.04], [-0.9, 5.92, 31.51], [-3.42, 0.74, 31.13], [-3.08, 4.71, 31.04], [-5.52, 5.31, 30.44], [-5.64, 1.54, 30.73], [-1.38, 1.49, 30.05], [-1.06, 3.81, 29.78], [-3.72, 2.93, 29.45], [-13.21, 6.32, 28.97], [-2.59, 5.95, 28.65], [-5.19, 0.73, 28.27], [-4.89, 4.68, 27.94], [-0.7, 2.15, 27.44], [-0.69, 4.66, 27.43], [-3.28, 1.49, 26.98], [-2.94, 3.85, 26.72], [-5.53, 2.79, 26.21], [-1.69, 0.01, 25.91], [-4.54, 5.95, 25.58], [-0.45, 3.93, 25.04], [-0.08, 1.55, 24.93], [-2.72, 2.14, 24.31], [-2.74, 4.73, 24.3], [-5.24, 1.45, 23.82], [-4.85, 3.79, 23.36], [-0.89, 6.17, 23.23], [-3.91, 6.27, 22.53], [-13.12, 2.84, 22.57], [-2.24, 3.91, 22.01], [-2.01, 1.53, 21.91], [-4.11, 1.84, 20.42], [-4.0, 4.36, 20.34], [-0.5, 4.22, 20.21], [-0.05, 1.58, 20.15], [-2.18, 6.15, 20.2], [-5.81, 6.0, 20.28]], "relaxed_positions_A": [[-8.97, 4.78, 6.9], [-6.72, 3.15, 6.89], [-6.72, 0.0, 7.07], [-8.97, 1.57, 7.08], [-6.73, 1.59, 9.18], [-8.97, 6.34, 9.18], [-8.97, 3.18, 9.14], [-6.73, 4.75, 9.14], [-8.97, 4.76, 11.4], [-6.73, 3.17, 11.4], [-6.73, 0.0, 11.4], [-8.97, 1.59, 11.4], [-6.72, 1.58, 13.66], [-8.94, 0.03, 13.64], [-8.95, 3.17, 13.63], [-6.72, 4.77, 13.65], [-8.93, 4.82, 15.87], [-6.71, 3.17, 15.91], [-6.7, 0.03, 15.92], [-8.94, 1.61, 15.9], [-6.71, 1.62, 18.3], [-8.9, 0.03, 18.27], [-8.98, 3.27, 17.98], [-6.73, 4.74, 18.04], [-4.48, 4.78, 6.9], [-2.24, 3.15, 6.89], [-2.24, 0.0, 7.07], [-4.48, 1.57, 7.08], [-2.24, 1.59, 9.18], [-4.48, 6.34, 9.18], [-4.49, 3.18, 9.14], [-2.24, 4.75, 9.14], [-4.48, 4.76, 11.4], [-2.24, 3.17, 11.4], [-2.24, 0.0, 11.4], [-4.48, 1.59, 11.4], [-2.25, 1.56, 13.63], [-4.48, 0.01, 13.65], [-4.48, 3.16, 13.64], [-2.25, 4.75, 13.63], [-4.49, 4.76, 15.88], [-2.25, 3.13, 15.83], [-2.25, 6.31, 15.9], [-4.48, 1.57, 15.91], [-2.19, 1.62, 18.22], [-4.37, -0.02, 18.19], [-4.5, 3.18, 18.03], [-2.22, 4.61, 17.99], [-13.45, 4.78, 6.9], [-11.21, 3.15, 6.89], [-11.21, 0.0, 7.07], [-0.0, 1.57, 7.08], [-11.21, 1.59, 9.18], [-0.0, 6.34, 9.18], [-0.0, 3.18, 9.14], [-11.21, 4.75, 9.14], [0.0, 4.76, 11.4], [-11.21, 3.17, 11.4], [-11.21, 0.0, 11.4], [0.0, 1.59, 11.4], [-11.2, 1.58, 13.64], [-0.01, 0.01, 13.62], [0.0, 3.16, 13.61], [-11.2, 4.76, 13.61], [0.01, 4.76, 15.82], [-11.19, 3.17, 15.87], [-11.18, 0.02, 15.83], [-13.45, 1.55, 15.85], [-11.19, 1.52, 18.2], [-0.0, 6.23, 18.15], [-13.41, 3.15, 17.92], [-11.17, 4.85, 17.87], [-7.69, 2.76, 31.52], [-10.21, 3.92, 31.15], [-9.87, 1.54, 31.05], [-12.3, 2.15, 30.45], [-12.42, 4.72, 30.75], [-8.17, 4.67, 30.06], [-7.85, 0.65, 29.79], [-10.51, 6.11, 29.46], [-6.55, 3.16, 28.98], [-9.37, 2.79, 28.66], [-11.97, 3.91, 28.28], [-11.67, 1.52, 27.96], [-7.48, 5.33, 27.45], [-7.47, 1.5, 27.44], [-10.07, 4.67, 26.99], [-9.72, 0.69, 26.73], [-12.31, 5.96, 26.22], [-8.48, 3.19, 25.92], [-11.33, 2.79, 25.59], [-7.22, 0.65, 25.1], [-6.73, 4.62, 24.94], [-9.53, 5.31, 24.49], [-9.43, 1.52, 24.29], [-11.92, 4.67, 23.83], [-11.63, 0.76, 23.65], [-7.52, 2.78, 23.27], [-10.22, 3.31, 22.63], [-7.08, 5.4, 22.63], [-9.62, 6.02, 21.81], [-8.59, 4.47, 20.35], [-12.44, 5.57, 21.43], [-11.31, 1.4, 21.28], [-7.22, 1.18, 21.5], [-6.39, 3.31, 20.52], [-9.1, 1.96, 20.25], [-11.42, 3.52, 20.04], [-0.96, 5.93, 31.52], [-3.48, 0.75, 31.15], [-3.14, 4.72, 31.05], [-5.57, 5.32, 30.45], [-5.69, 1.55, 30.75], [-1.44, 1.5, 30.06], [-1.12, 3.82, 29.79], [-3.78, 2.94, 29.46], [-13.27, 6.33, 28.98], [-2.65, 5.96, 28.66], [-5.25, 0.74, 28.28], [-4.95, 4.69, 27.96], [-0.76, 2.16, 27.45], [-0.75, 4.67, 27.44], [-3.34, 1.5, 26.99], [-2.99, 3.86, 26.73], [-5.58, 2.79, 26.22], [-1.75, 0.01, 25.92], [-4.6, 5.96, 25.59], [-0.52, 3.92, 25.05], [-0.12, 1.55, 24.94], [-2.77, 2.14, 24.31], [-2.81, 4.75, 24.32], [-5.26, 1.49, 23.9], [-4.9, 3.81, 23.33], [-0.96, 6.18, 23.24], [-3.98, 6.3, 22.54], [-13.16, 2.87, 22.55], [-2.27, 3.92, 22.05], [-2.05, 1.54, 21.9], [-4.09, 1.76, 20.33], [-4.01, 4.35, 20.35], [-0.55, 4.16, 20.22], [-0.07, 1.54, 20.14], [-2.19, 6.11, 20.2], [-5.89, 6.0, 20.24]], "largest_force_eV_per_A": 0.059}, "notes_on_the_results": {"warnings": ["The joined cell has rearranged, moving an atom of Ge in Pd₂Ge by 1.4 Å, and another search could end elsewhere."]}, "run_times": ["structure search with the learned potential PET-MAD and D3 (144 atoms): 342 s on 16 vCPUs (AMD EPYC).", "r²SCAN+rVV10 relaxation of a slab in our DFT code, 7 runs (72 to 144 atoms): 206 to 873 s each on 16 vCPUs (Intel Xeon).", "r²SCAN+rVV10 single point of a slab in our DFT code, 3 runs (144 atoms): 336 to 601 s each on 60 vCPUs (AMD EPYC).", "r²SCAN+rVV10 single point of a slab in our DFT code, 4 runs (72 atoms): 158 to 361 s each on 16 vCPUs (Intel Xeon)."]}